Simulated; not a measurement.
{"formula": "Ca3AlO", "space_group": "Pm-3m", "property": "magnetic ground state among collinear orders", "method": {"name": "r²SCAN", "program": "dft", "known_error": "On metals with no moment on V to Ni or in an f shell in our tests, it told rightly whether a magnet has a net moment or is an antiferromagnet in 4 of 7, gave moments to 7 of 18 that have no magnetic order, and made weak magnets' moments several times too large. Its competing phases and elements may have used one too. Put on one zero, their energies agreed within 0.13 meV per atom in nine of ten, but about one magnetic run in fifty ended in another state."}, "notes": ["The moments are spins alone, and a site's is that within a sphere whose radius is about 0.4 of its atom's shortest bond.", "The polarisation is averaged over about 0.1 eV.", "r²SCAN can give a metal moments that are too large, or that the real one lacks, and can choose the wrong order."], "caution": "Some of these results are doubtful; see the notes after them.", "structure": {"cell": {"a": 4.822}, "sites": [["Ca", "3c", 0, 0.5, 0.5], ["Al", "1a", 0, 0, 0], ["O", "1b", 0.5, 0.5, 0.5]], "relaxed_in": "r²SCAN", "starting_structure": "a calculated one, made by putting other elements into a structure from the Materials Project or the Crystallography Open Database and relaxing it with the learned potential PET-OMat"}, "values": {"magnetic_order": "ferromagnetic", "kind_of_order_is_decided_in_this_method": false, "net_moment_μB_per_formula_unit": 0.51, "magnetisation_T": 0.054, "site_moments_μB": {"Al": 0.2}, "spin_polarisation_at_fermi_level_percent": 1, "list_of_orders": [{"order": "parallel spins", "energy_meV_per_magnetic_atom": 0}, {"order": "no moments", "energy_meV_per_magnetic_atom": 33}]}, "ground_state": {"method": "r²SCAN", "program": "dft", "energy_above_hull_meV_per_atom": 13}, "notes_on_the_results": {"notes": ["By their coarse meshes of k-points, the list's energies can be several meV off.", "The magnetic order is undecided, since a rougher run with opposed spins, which are slight within the atomic spheres, ended near or below parallel spins and wasn't followed up. The values are for the lowest of the other states.", "No state is clearly lower than this one, of those found from six collinear starts. The list's distances and energies, per Al, are from rougher runs with fewer k-points, on the structure relaxed from parallel spins. With the full k-points, and relaxed only where that promised a gain, the best other state lies 19.8 meV per Al higher. One rougher run, whose opposed spins are slight within the atomic spheres, ended 1.0 meV per Al above parallel spins, and isn't counted among the other states. So their lead may be smaller."]}}